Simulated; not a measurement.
{"formula": "Sr6Y2Ga4O15", "space_group": "C2", "property": "point defect", "of": {"defect": "Ga on Y's site"}, "method": {"name": "r²SCAN supercell at one k-point, searched from several starting structures in PBEsol, corrected for its size, and set against HSE06's band edges", "program": "VASP 6.6.1, with our DFT code for the band edges and the permittivity, and pydefect 0.10.1 for the correction"}, "notes": ["Charges from +4 to −2 were calculated, in a supercell of 81 atoms whose images lie 9.7 Å apart. There, at one mean-value k-point, away from Γ, VASP relaxed 24 defect structures with PBEsol, and then, with r²SCAN, the best at each charge that the defect held. A relaxation stops, often at its first step in the second functional, once it is predicted to gain under 4 meV more in the first or 8 meV in the second, and that gain is counted. One that runs out of steps may have up to 50 meV left. The size correction (after Kumagai and Oba) uses a static permittivity of 14 to 26 by axis.", "O₂ is taken as no richer than at 1000 K and 1 bar, and all else is at 0 K.", "An electron that might trap itself beside it wasn't sought. This Ga has no valence electron left to give once the defect's charge is 0, so at +2 the further holes are on the host's atoms. Only the nearest neighbours are listed, so longer bonds may be left out. HSE06 often makes so wide a gap too narrow, by a few tenths of an eV or, in the widest, by over 2 eV, so levels may lie further from one edge or both than is given, and one just inside the true gap may be missed. The edges' error also passes into the formation energies of charged states, and of those with a shallow or localised carrier.", "The remaining notes are on the crystal's structure and ground state.", "The gap in r²SCAN is typically 20 to 30% too narrow, by our tests."], "caution": "Some of these results are doubtful; see the notes after them.", "structure": {"cell": {"a": 17.705, "b": 5.808, "c": 7.825, "beta": 90.61}, "sites": [["Sr", "2a", 0, 0, 0], ["Sr", "2b", 0, 0.9406, 0.5], ["Sr", "4c", 0.1581, 0.5839, 0.97], ["Sr", "4c", 0.1764, 0.562, 0.503], ["Y", "4c", 0.1569, 0.0553, 0.2458], ["Ga", "4c", 0.0124, 0.51, 0.2348], ["Ga", "4c", 0.1898, 0.0695, 0.7585], ["O", "2a", 0, 0.5402, 0], ["O", "4c", 0.0404, 0.2116, 0.2696], ["O", "4c", 0.0738, 0.6372, 0.6862], ["O", "4c", 0.0919, 0.718, 0.2659], ["O", "4c", 0.1356, 0.0378, 0.9558], ["O", "4c", 0.1631, 0.0563, 0.5302], ["O", "4c", 0.2331, 0.3515, 0.2222], ["O", "4c", 0.2378, 0.3517, 0.7705]], "relaxed_in": "r²SCAN", "starting_structure": "a guess, made by putting other elements into another crystal's structure, and relaxing or resizing it with learned potentials"}, "values": {"host_band_gap_eV": 5.23, "stable_charges": [0], "further_charges_may_be_stable": true, "transition_levels": [], "formation_energy_with_fermi_level_at_valence_band_top_eV": {"0": 1.06}, "formation_energy_with_fermi_level_in_mid_gap_eV": 1.06, "growth_for_these_energies": {"favours_the_defect": "most", "chemical_potentials_from_elements_at_0_K_eV": {"Ga": -0.05, "Y": -4.12}, "in_equilibrium_with": ["solid Sr₂Ga₂O₅ from the Materials Project"]}, "opposite_growth": {"chemical_potentials_from_elements_at_0_K_eV": {"Ga": -4.13, "Y": -8.07}, "in_equilibrium_with": ["solid SrY₂O₄ from the Materials Project", "solid SrO from the Materials Project"], "adds_to_formation_energy_eV": 0.13}}, "ground_state": {"method": "r²SCAN", "program": "our DFT code", "energy_above_hull_meV_per_atom": 0, "magnetic_order": "none"}, "notes_on_the_results": {"notes": ["Aligned by the mean electrostatic potential, HSE06's valence-band top lies 0.77 eV below r²SCAN's, and its conduction-band bottom 0.23 eV above r²SCAN's, whose gap is 4.23 eV with the supercell's settings. Unless it is said below, a deep level stays put while those edges move, so its depth changes by that edge's shift.", "The charges' crossing (+2/0) lies 0.75 eV above the valence-band top.", "At a charge of 0, it has 6 O at 1.99 to 2.17 Å, where Y had 6 O at 2.20 to 2.30 Å. At a charge of +2, it has 5 O at 1.90 to 2.13 Å, where Y had 6 O at 2.20 to 2.30 Å (of which 1 O is now 2.40 Å away), and lies 0.4 Å off the site, and one O atom has moved 1.5 Å off its site, and two O have formed a bond of 1.53 Å. At a charge of −2, it has 4 O at 2.00 to 2.37 Å, where Y had 6 O at 2.20 to 2.30 Å (of which 2 O are now 2.60 to 3.52 Å away), and one O atom has moved 1.3 Å away from the defect's site. At a charge of +1 the defect has the localised hole. 66% of its orbital is on one O, with 23% in all on two more O nearby. The first O's 2 bonds to Ga, of 1.90 to 2.17 Å, lengthen by between 0.05 and 0.08 Å, and its 4 bonds to Sr, of 2.68 to 2.81 Å, lengthen by between 0.05 and 0.20 Å. Farther out, one O at 2.92 Å moves most, by 0.45 Å.", "The following capture's numbers are only for information, and aren't settled, since the energy of one of its two charges isn't. At a charge of +1 the defect can capture an electron from the conduction-band bottom, which frees 4.26 eV. The atoms then move, by 6.4 amu^½ Å in mass-weighted distance, and give 1.41 eV to phonons, so the emission peaks at 2.85 eV. Of that relaxation, 0.43 eV is the correction for the cell's size, mostly for the ions' polarisation beyond it. The motion and its forces are only those within the cell. By the forces that set off that motion, the phonons' mean energy is 45 meV, and so the Huang–Rhys factor is 31. That makes the band 0.60 eV wide at half its height in the cold, and 0.71 eV at 300 K. The two states' parabolas cross 1.4 eV up, which is the classical barrier to capture without light. Any error in HSE06's gap passes into these energies.", "At a charge of −2, but for the move of the conduction-band bottom to HSE06's, electrons are bound hardly more deeply than in the perfect crystal, if at all, and may lie on the host. So that charge isn't counted. A hole traps itself beside it by 0.97 eV, and in the perfect crystal by 1.14 eV, so the defect hardly binds it, and the energy and levels at a charge of +1 aren't counted. Whether a charge more positive than 0 is stable isn't known, since that turns on an energy that this method can't give. Whether a charge more negative than 0 is stable isn't known, since that turns on an energy that this method can't give.", "These numbers aren't settled, and are only for information. With the Fermi level at the valence-band top, the formation energy came out at −0.44 eV at a charge of +2, 0.09 eV at +1, 6.10 eV at −1 and 9.89 eV at −2. A localised carrier's energy is from an orbital of the distorted cell without it, and moves with its band edge from r²SCAN to HSE06. Counted from the valence-band top, the runs put the level (+2/+1) at 0.53 eV, the level (+1/0) at 0.97 eV and the level (0/−2) at 4.42 eV."], "on_the_method": {"known_error": "This sort of defect wasn't checked systematically, but donors' levels deeper than 0.1 eV were 0.4 eV from measured ones on average, and anion vacancies' 0.6 eV; formation energies were 0.5 eV off for Schottky and Frenkel pairs, nearly all in halides, and a like calculation of neutral oxygen vacancies was 0.8 eV off."}}, "run_times": {"this_property": ["Our DFT code, r²SCAN single point (27 atoms, 24 k-points): 29 s on 4 vCPUs (AMD EPYC).", "Our DFT code, HSE06 single point with band energies (27 atoms, 15 k-points, bands at 2 k-points): 1.8 min on 16 vCPUs (AMD EPYC).", "Our DFT code, r²SCAN single point with band energies (27 atoms, 50 k-points, bands at 4 k-points): 13 s on 16 vCPUs (AMD EPYC).", "Our DFT code, r²SCAN DFPT Γ-point phonons, permittivity and Born charges with their ground state (27 atoms, 24 k-points, further k-points of its own for the field's response): 2.1 min on 16 vCPUs (AMD EPYC).", "pydefect, finite-size charge corrections, 31 runs: 2 to 7 s each on 4 vCPUs, summing to 96 s.", "Its runs, timed or not, include those on the perfect crystal, and any on an element, but not those behind its hull of competing phases."]}}